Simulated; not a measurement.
{"title": "HCl turning OH into H₂O, on bare α-Al₂O₃(1-102) (after 1 HCl)", "sort": "an anion's removal by an acid", "process": "chemical etching, by neutral molecules or atoms in a vacuum, with no ions, light or solvent", "equation": "*Al + *OH + HCl(g) → *Al–Cl + H₂O(g)", "notation": "A star marks an atom that is bound to the rest of the solid, a dot a dangling bond, and (g) one molecule or atom in the gas. A cation is written with every halogen that touches it, shared ones included, and without its other anions, so that isn't its valence.", "surface": "bare α-Al₂O₃(1-102). The surface had already been through *Al + *O + HCl(g) → *Al–Cl + *O–H. Each earlier step gave the lowest such product that a search found, whatever its barrier.", "molecules": ["HCl, hydrogen chloride"], "series": [{"series": "A molecule parts over two of the surface's atoms (the etchant: HCl; the proton's relay: none; the earlier steps: 1 × HCl on one anion; the atoms to which its halves are drawn: a cation and OH)", "what_changes": "the surface and its site", "here": "bare α-Al₂O₃(1-102); Al and OH"}, {"series": "A molecule parts over two of the surface's atoms (the etchant: HX; the proton's relay: none; the surface: bare α-Al₂O₃(1-102); the earlier steps: 1 × HX on one O; the atoms to which its halves are drawn: Al and OH)", "what_changes": "the halogen X", "here": "Cl"}], "method": {"slab": "The slab was cut from the bulk crystal, with 3 layers of five planes, of which the lowest is held. Its back is bare and relaxed. For this record DFT relaxed all but the 50 held atoms of the slab's 152 (Al₆₀HO₉₀Cl), in a periodic cell of 10.80 by 11.29 Å at 87° (1.22 nm²) that is 25 Å high. The cell's sides and the held atoms' places were set beforehand, with our DFT code, another plane-wave PAW code.", "dft": "Plane-wave PAW DFT in VASP 6.6.1, with a cutoff of 500 eV, the Γ point alone, Gaussian smearing of 0.01 eV and a dipole correction. Each gas is one molecule in a box, at the same cutoff. The PAW datasets are VASP's Al, Cl_h, H_GW and O_GW_new, whose projectors are applied in real space on slabs. Structures were converged on r²SCAN+rVV10's own forces, to 0.03 eV/Å unless a doubt says otherwise, by our optimiser, in which a learned potential only chooses the next point. A few later relaxations took BFGS steps instead. Each energy is then a single point from a fresh start, with its total moment held at a whole number. Where a closed shell on a slab had orbitals that polarise easily, or a narrow gap, a start with opposed moments was tried too, and a triplet if that won, if the gap was narrow or, in r²SCAN+rVV10, if one atom had filled and empty levels close together. A molecule with a small gap was tried at other total moments. Other methods began from r²SCAN+rVV10's moments, and on a slab kept an open shell's total. The lowest state is given, and that search can miss a lower one. The values in HSE06-D3(BJ), rev-vdW-DF2 and RPBE are such single points on r²SCAN+rVV10's structures, and not those methods' own minima or saddles. RPBE has no dispersion term, so can put a state that dispersion binds, as it does a large adsorbed molecule, far too high. Short launches in RPBE start each run, seed its spins, and print the charges of r²SCAN+rVV10's orbitals, which they then hold still. Their energies and forces, of which VASP can warn, aren't used. HSE06's exact exchange is on VASP's coarser grid (PRECFOCK = Fast), which by an estimate puts about 1% of such cases off by 0.02 to 0.05 eV, or over 10% of a small value.", "search": "Paths were searched with the potential PET-MAD (PET-MAD-S 1.6, learned from r²SCAN without spin), with D3(BJ) added. From 4 choices of reacting atoms it relaxed 99 poses with the bonds half made, tried to climb from 8 of them to saddles, and drove the bonds from 26 other starts, and found 1 path. The choices were of these sorts: over two bonded atoms; over two atoms that aren't bonded. One of the lowest paths was then tried in DFT. Each saddle has a negative curvature in DFT, and was followed down on both sides. A lower path, or another reaction altogether, may exist. Any barrier between the gas and the path's start wasn't searched for in DFT. Beside those counts, a second search from 24 new starts, with another learned potential, offered DFT no further path. The lowest product was also sought by a second search, from new starts. DFT also relaxed an adsorbed form that was built from a like step's. That gave the adsorbed complex.", "zero_point_terms": "They are harmonic, from the vibrations of 8 atoms at and around the reacting bonds, with all the others held. DFT's are from central differences of 0.03 Å, which soften the turning of an X–H, so that a free H₂'s or HF's reads up to about 200i cm⁻¹. "}, "known_errors": ["This sort of step hasn't been checked against measurements. Where 17 saddles from the same search were set against experiments, mostly for small molecules on silicon and metals, r²SCAN+rVV10's energy from the gas was off by 0.38 eV on average (70% of their mean size), and too low in 16. These checks, and any counts of repeated searches, are from calculations in our DFT code, another code. The quickest 26 of 28 steps that were searched afresh in both codes had the same sort of outcome, though in one a search found only a part of the path. Their r²SCAN+rVV10 barriers and other energies differed by a mean 0.018 eV (under 2%), and by at most 0.05 eV but for two reaction energies (0.13 and 0.28 eV), whose searches probably found different products. The other 2 weren't compared.", "In a random 44 steps with a whole barrier, a harder search from another seed moved that by a mean 0.04 eV (3%), and lowered no highest saddle by over 0.05 eV, but in two it found only a barrier 0.3 or 0.5 eV (5 or 48%) higher. Of eight with a partial or stray path, it lowered one by 1.05 eV (75% of those barriers' mean). Of 11 with no barrier, it gave a saddle in one. ", "Energies are electronic ones, extrapolated to no smearing, with no zero-point, thermal or entropy terms and no spin–orbit coupling. They hold for this slab and coverage, and the slab's size wasn't varied for this case.", "A surface that earlier steps prepared may not be in its lowest form. "], "doubts": ["Some of these results are doubtful; see the notes after them."], "reacting_bonds": {"mechanism_searched": "The molecule's Cl goes to Al. Its H goes to OH, which leaves as H₂O.", "site_and_mechanism": "over two atoms that aren't bonded", "bonds_to_form": ["Al140–Cl153", "O141–H154"], "bonds_to_break": ["Cl153–H154"], "bonds_free_to_break_or_stay": ["O141–Al111", "O141–Al131", "O141–Al136"]}, "outcome": "One saddle was found on the path. The step's largest rise is from the adsorbed complex to the products apart. Once what leaves is taken away, Cl151 moves by 2.2 Å and bonds to Al131. No path with both motions was calculated, and one may rise higher.", "values": [{"quantity": "barrier, for a later part of the step", "definition": "The energy of the saddle less that of the adsorbed complex. The path itself starts 0.54 eV above the latter, and no barrier between those two was calculated.", "eV": {"r²SCAN+rVV10": 1.0, "HSE06-D3(BJ)": 0.95, "rev-vdW-DF2": 0.95, "RPBE": 0.83}, "agreement": "The slab's 3 methods with dispersion span 0.05 eV, or 5% of r²SCAN+rVV10's value.", "zero_point_term_to_add_eV": {"r²SCAN+rVV10": -0.02}}, {"quantity": "saddle's energy from the gas, for a later part of the step", "definition": "The energy of the saddle less that of the reactants apart. It's negative where the saddle lies below the gas's level.", "eV": {"r²SCAN+rVV10": 0.09, "HSE06-D3(BJ)": 0.07, "rev-vdW-DF2": 0.15, "RPBE": 0.6}, "agreement": "The slab's 3 methods with dispersion agree on the sign, and span 0.08 eV. RPBE, without dispersion, has the same sign as r²SCAN+rVV10.", "zero_point_term_to_add_eV": {"r²SCAN+rVV10": 0.01}}, {"quantity": "reverse barrier, for a part of the step", "definition": "The energy of the saddle less that of the path's end.", "eV": {"r²SCAN+rVV10": 0.48, "HSE06-D3(BJ)": 0.52, "rev-vdW-DF2": 0.47, "RPBE": 0.62}, "agreement": "The slab's 3 methods with dispersion span 0.05 eV, or 10% of r²SCAN+rVV10's value.", "zero_point_term_to_add_eV": {"r²SCAN+rVV10": -0.12}}, {"quantity": "largest rise", "definition": "Each method's own largest rise from one state to a later one, between the reactants and the products, among the states that it calculated. In r²SCAN+rVV10 it's from the adsorbed complex to the products apart.", "eV": {"r²SCAN+rVV10": 1.9, "HSE06-D3(BJ)": 1.69, "rev-vdW-DF2": 1.71, "RPBE": 1.05}, "agreement": "The slab's 3 methods with dispersion span 0.21 eV, or 11% of r²SCAN+rVV10's value.", "zero_point_term_to_add_eV": {"r²SCAN+rVV10": -0.02}}, {"quantity": "adsorption energy", "definition": "The energy of the adsorbed complex less that of the reactants apart. It's negative where the gas binds, before it reacts. Only places near the reacting sites were searched.", "eV": {"r²SCAN+rVV10": -0.91, "HSE06-D3(BJ)": -0.88, "rev-vdW-DF2": -0.8, "RPBE": -0.24}, "agreement": "The slab's 3 methods with dispersion agree on the sign, and span 0.11 eV, or 12% of r²SCAN+rVV10's value. RPBE, without dispersion, has the same sign as r²SCAN+rVV10.", "zero_point_term_to_add_eV": {"r²SCAN+rVV10": 0.03}}, {"quantity": "reaction energy", "definition": "The energy of the products apart less that of the reactants apart. It's negative where the step releases energy. The surface after was relaxed from this path's end, and may not be in its lowest form.", "eV": {"r²SCAN+rVV10": 0.99, "HSE06-D3(BJ)": 0.81, "rev-vdW-DF2": 0.92, "RPBE": 0.81}, "agreement": "The slab's 3 methods with dispersion agree on the sign, and span 0.18 eV, or 18% of r²SCAN+rVV10's value. RPBE, without dispersion, has the same sign as r²SCAN+rVV10.", "zero_point_term_to_add_eV": {"r²SCAN+rVV10": 0.01}}, {"quantity": "reaction energy before anything leaves", "definition": "The energy of the path's end less that of the reactants apart.", "eV": {"r²SCAN+rVV10": -0.39, "HSE06-D3(BJ)": -0.45, "rev-vdW-DF2": -0.32, "RPBE": -0.02}, "agreement": "The slab's 3 methods with dispersion agree on the sign, and span 0.13 eV, or 33% of r²SCAN+rVV10's value.", "zero_point_term_to_add_eV": {"r²SCAN+rVV10": 0.13}}, {"quantity": "desorption energy of what leaves", "definition": "The energy of the products apart less that of the path's end. It includes the surface's relaxation afterwards, and no barrier to it was searched for.", "eV": {"r²SCAN+rVV10": 1.38, "HSE06-D3(BJ)": 1.26, "rev-vdW-DF2": 1.24, "RPBE": 0.83}, "agreement": "The slab's 3 methods with dispersion agree on the sign, and span 0.14 eV, or 10% of r²SCAN+rVV10's value. RPBE, without dispersion, has the same sign as r²SCAN+rVV10.", "zero_point_term_to_add_eV": {"r²SCAN+rVV10": -0.12}}], "notes": ["A separate search over sites and conformers found no product of this equation alone that lies more than 0.05 eV below this path's."], "states": {"about": "All of these are r²SCAN+rVV10's, unless a key names another method. An atom's number is its place in the cell, and a bonded neighbour is any atom within about 1.3 times the sum of the covalent radii, which at a saddle can be a mere contact. Energies count from the surface before the step, with any arriving gas far away. An imaginary wavenumber is from DFT's curvature along a direction that the optimiser's model gave, so its size is roughly a lower limit. Stiff vibrations are the harmonic ones above 1300 cm⁻¹, of the atoms around the reacting bonds alone. A slab's gap and edges are those of the whole thin slab at its k-points, surface states and underside included, so they aren't the material's own. Where a molecule has no bound empty level, its LUMO is a state of its box. The dipole is the whole cell's, and is positive where its positive end is on top. Bader's charges are from VASP's smooth valence density, in basins that critic2 found, and in tests lay up to 0.23 e from those of our DFT code (about 6% of Si's, and 10% of H's). ", "in_order": [{"state": "the surface before the step", "is": "a minimum", "lengths_Å": {"O141–Al111": 2.16, "O141–Al131": 1.85, "O141–Al136": 1.97}, "stiff_vibrations_per_cm": [3186], "bonded_neighbours_Å": {"Al111": "O99 1.82, O129 1.84, O101 1.87, O124 1.94, O106 2.01, O141 2.16", "Al131": "O146 1.81, O101 1.84, O141 1.85, O121 1.85, O126 1.90", "Al136": "O147 1.77, O130 1.84, O106 1.85, O124 1.92, O141 1.97", "Al140": "O146 1.79, O145 1.82, O129 1.87, O110 1.88, O123 1.97", "O141": "H152 0.99, Al131 1.85, Al136 1.97, Al111 2.16"}, "bader_charges_e": {"Al111": 2.51, "Al131": 2.5, "Al136": 2.5, "Al140": 2.5, "O141": -1.55}, "gap_eV": {"r²SCAN+rVV10": 4.71, "HSE06-D3(BJ)": 5.71}, "band_edges_from_the_vacuum_eV": {"r²SCAN+rVV10": {"highest_filled": -6.97, "lowest_empty": -2.26}, "HSE06-D3(BJ)": {"highest_filled": -7.78, "lowest_empty": -2.07}}, "dipole_e_Å": -0.33}, {"state": "the arriving gas", "is": "a molecule of HCl", "lengths_Å": {"Cl153–H154": 1.28}, "stiff_vibrations_per_cm": [2979], "bonded_neighbours_Å": {"Cl153": "H154 1.28", "H154": "Cl153 1.28"}, "bader_charges_e": {"Cl153": -0.3, "H154": 0.3}, "homo_lumo_gap_eV": {"r²SCAN+rVV10": 7.79, "HSE06-D3(BJ)": 8.3}}, {"state": "the adsorbed complex", "is": "a minimum off the path, the lowest that was found with the gas whole, which may lie at another site", "energy_eV": -0.91, "lengths_Å": {"Cl153–H154": 1.45, "Cl153–Al136": 2.37, "H154–Cl151": 1.68}, "stiff_vibrations_per_cm": [1354, 3539], "bonded_neighbours_Å": {"Al136": "O147 1.78, O130 1.86, O106 1.97, O124 1.98, O141 2.01, Cl153 2.37", "Cl151": "H154 1.68, Al134 2.33", "Cl153": "H154 1.45, Al136 2.37", "H154": "Cl153 1.45, Cl151 1.68"}, "bader_charges_e": {"Al136": 2.5, "Cl151": -0.68, "Cl153": -0.56, "H154": 0.41, "sum over the atoms from the gas": -0.15}, "gap_eV": {"r²SCAN+rVV10": 4.75, "HSE06-D3(BJ)": 5.74}, "dipole_e_Å": -0.18, "other_bonds_since_the_reactants": "Al136–Cl153 and Cl151–H154 formed"}, {"state": "the path's start", "is": "a minimum", "energy_eV": -0.37, "lengths_Å": {"Al140–Cl153": 2.54, "O141–H154": 4.55, "Cl153–H154": 1.29, "O141–Al111": 2.1, "O141–Al131": 1.84, "O141–Al136": 2.03}, "other_bonds_since_the_reactants": "Al136–Cl151 formed, and Al134–Cl151 parted"}, {"state": "the saddle", "is": "a saddle", "energy_eV": 0.09, "lengths_Å": {"Al140–Cl153": 2.58, "O141–H154": 2.03, "Cl153–H154": 1.31, "O141–Al111": 2.48, "O141–Al131": 1.82, "O141–Al136": 2.19}, "angles_deg": {"H154–Cl153–Al140": 79, "Cl153–H154–O141": 169, "Al111–O141–H154": 100, "Al131–O141–H154": 104, "Al136–O141–H154": 123}, "stiff_vibrations_per_cm": [2562, 3607], "bonded_neighbours_Å": {"Al111": "O99 1.80, O129 1.85, O101 1.86, O106 1.91, O124 1.92", "Al131": "O146 1.82, O141 1.82, O101 1.85, O121 1.87, O126 1.88", "Al136": "O147 1.79, O130 1.86, O124 2.01, O106 2.08, O141 2.19, Cl151 2.20", "Al140": "O146 1.79, O145 1.83, O129 1.93, O110 1.94, O123 1.99, Cl153 2.58", "O141": "H152 0.97, Al131 1.82, Al136 2.19", "Cl153": "H154 1.31, Al140 2.58", "H154": "Cl153 1.31"}, "bader_charges_e": {"Al111": 2.5, "Al131": 2.5, "Al136": 2.49, "Al140": 2.5, "O141": -1.52, "Cl153": -0.4, "H154": 0.39}, "gap_eV": {"r²SCAN+rVV10": 4.66, "HSE06-D3(BJ)": 5.56}, "dipole_e_Å": -0.31, "other_bonds_since_the_reactants": "Al136–Cl151 formed, and Al134–Cl151 parted"}, {"state": "the path's end", "is": "a minimum", "energy_eV": -0.39, "lengths_Å": {"Al140–Cl153": 2.22, "O141–H154": 1.0, "Cl153–H154": 2.28, "O141–Al111": 3.42, "O141–Al131": 1.85, "O141–Al136": 3.14}, "stiff_vibrations_per_cm": [1585, 3213, 3350], "bonded_neighbours_Å": {"Al111": "O99 1.78, O129 1.82, O101 1.84, O106 1.93, O124 1.94", "Al131": "O146 1.79, O126 1.82, O141 1.85, O121 1.86, O101 1.88", "Al136": "O130 1.78, O147 1.78, O124 1.97, O106 2.04, Cl151 2.19", "Al140": "O146 1.80, O145 1.84, O129 2.00, O123 2.07, O110 2.19, Cl153 2.22", "O141": "H152 0.99, H154 1.00, Al131 1.85", "Cl153": "Al140 2.22", "H154": "O141 1.00"}, "bader_charges_e": {"Al111": 2.49, "Al131": 2.5, "Al136": 2.47, "Al140": 2.5, "O141": -1.44, "Cl153": -0.81, "H154": 0.69}, "gap_eV": {"r²SCAN+rVV10": 4.64, "HSE06-D3(BJ)": 5.53}, "dipole_e_Å": -0.58, "other_bonds_since_the_reactants": "Al136–Cl151 formed, and Al134–Cl151 parted"}, {"state": "the surface after the step", "is": "a minimum", "lengths_Å": {"Al140–Cl153": 2.15}, "bonded_neighbours_Å": {"Al111": "O99 1.78, O129 1.81, O101 1.83, O124 1.97, O106 1.99", "Al131": "O146 1.79, O126 1.84, O101 1.86, O121 1.87, Cl151 2.32", "Al136": "O147 1.76, O130 1.80, O106 1.85, O124 1.93, Cl151 2.38", "Al140": "O146 1.81, O145 1.83, O129 2.04, O123 2.11, O110 2.31, Cl153 2.15", "Cl153": "Al140 2.15"}, "bader_charges_e": {"Al111": 2.49, "Al131": 2.48, "Al136": 2.48, "Al140": 2.49, "Cl153": -0.83}, "gap_eV": {"r²SCAN+rVV10": 4.3, "HSE06-D3(BJ)": 5.14}, "band_edges_from_the_vacuum_eV": {"r²SCAN+rVV10": {"highest_filled": -6.92, "lowest_empty": -2.62}, "HSE06-D3(BJ)": {"highest_filled": -7.58, "lowest_empty": -2.45}}, "dipole_e_Å": -0.58, "other_bonds_since_the_reactants": "Al131–Cl151 and Al136–Cl151 formed, and O110–Al140 and Al134–Cl151 parted"}, {"state": "the leaving gas", "is": "a molecule of H₂O", "lengths_Å": {"O141–H154": 0.96}, "stiff_vibrations_per_cm": [1636, 3783, 3887], "bonded_neighbours_Å": {"O141": "H154 0.96, H152 0.96", "H154": "O141 0.96"}, "bader_charges_e": {"O141": -1.24, "H154": 0.62}, "homo_lumo_gap_eV": {"r²SCAN+rVV10": 7.19, "HSE06-D3(BJ)": 7.96}}]}, "structures": {"about": "Positions in Å of the reacting groups and the atoms that hold them, with the vacuum along +z. The minima and saddles are r²SCAN+rVV10's. The slab is periodic in its plane, so two bonded atoms may be printed a cell apart.", "the path's start": "O99 0.66 2.80 11.56; O101 2.37 0.96 12.87; O106 2.74 3.59 12.94; O110 0.35 -0.87 12.87; Al111 1.26 2.43 13.26; O121 4.71 1.78 14.07; O123 -1.89 -0.47 14.06; O124 0.54 4.01 14.08; O126 3.98 -0.72 14.04; O129 -0.19 1.56 14.09; O130 2.20 6.08 14.05; Al131 3.15 0.89 14.52; Al136 2.40 4.41 14.88; Al140 0.00 -0.25 14.65; O141 2.27 2.40 15.10; O145 -0.21 -2.04 14.99; O146 1.76 -0.18 15.00; O147 4.18 4.32 14.98; Cl151 1.66 4.63 16.94; H152 1.71 2.26 15.88; Cl153 -0.82 0.31 16.99; H154 -0.13 -0.68 17.44", "the saddle": "O99 0.65 2.81 11.54; O101 2.37 0.99 12.89; O106 2.72 3.57 12.96; O110 0.35 -0.88 12.87; Al111 1.22 2.42 13.20; O121 4.73 1.77 14.06; O123 -1.88 -0.47 14.09; O124 0.57 3.98 14.11; O126 3.99 -0.73 14.04; O129 -0.17 1.55 14.05; O130 2.20 6.08 14.03; Al131 3.16 0.87 14.56; Al136 2.39 4.42 14.84; Al140 0.01 -0.26 14.68; O141 2.38 2.30 15.38; O145 -0.21 -2.05 15.00; O146 1.78 -0.23 14.96; O147 4.17 4.30 14.97; Cl151 1.79 4.70 16.94; H152 2.66 2.64 16.25; Cl153 -0.13 0.83 17.01; H154 0.92 1.45 16.51", "the path's end": "O99 0.65 2.82 11.52; O101 2.39 1.00 12.93; O106 2.72 3.56 12.99; O110 0.33 -0.88 12.85; Al111 1.19 2.39 13.15; O121 4.71 1.77 14.08; O123 -1.89 -0.47 14.10; O124 0.61 3.97 14.11; O126 4.03 -0.76 14.02; O129 -0.16 1.56 14.05; O130 2.21 6.13 13.99; Al131 3.23 0.77 14.60; Al136 2.39 4.53 14.76; Al140 0.00 -0.23 14.92; O141 2.76 1.72 16.11; O145 -0.20 -2.05 15.00; O146 1.80 -0.25 14.93; O147 4.14 4.27 14.97; Cl151 1.81 4.43 16.86; H152 2.94 2.63 16.47; Cl153 -0.21 0.68 16.94; H154 1.90 1.40 16.50"}, "notes_on_the_results": {"doubts": ["The path's start lies 0.54 eV above the adsorbed complex. No path up to it was converged, so a higher saddle may lie there.", "By the path's start Cl151 has already moved by over 1 Å, with Al136–Cl151 formed, and Al134–Cl151 parted. No saddle was located for that, and one may lie higher."]}, "run_times": ["search for the lowest product with the learned potential PET-MAD and D3(BJ), 2 runs (152 to 154 atoms): 345 to 376 s each on 16 vCPUs (AMD EPYC).", "r²SCAN+rVV10 relaxation in VASP, with the learned potential PET-MAD choosing the steps, 13 runs (150 to 154 atoms): 268 to 1,300 s each on 32 vCPUs (AMD EPYC, Intel Xeon).", "r²SCAN+rVV10 single point in VASP, after a rough start in RPBE, 17 runs (150 to 154 atoms): 216 to 509 s each on 32 vCPUs (AMD EPYC, Intel Xeon).", "r²SCAN+rVV10 relaxation of a molecule in VASP, with the learned potential PET-MAD choosing the steps, 2 runs (2 to 3 atoms): 57 to 134 s each on 8 vCPUs (AMD EPYC, Intel Xeon).", "r²SCAN+rVV10 single point of a molecule in VASP, after a rough start in RPBE, 2 runs (2 to 3 atoms): 91 to 142 s each on 8 vCPUs (AMD EPYC, Intel Xeon).", "relaxations with the learned potential PET-MAD and D3(BJ), 2 runs (151 to 152 atoms): 177 to 253 s each on 8 vCPUs (AMD EPYC, Intel Xeon).", "search for the step's paths with the learned potential PET-MAD and D3(BJ) (154 atoms): 8,253 s on 16 vCPUs (AMD EPYC).", "starts for a second search with the learned potential PET-MAD and D3(BJ) (154 atoms): 608 s on 8 vCPUs (AMD EPYC).", "searches for saddles and their ends with a learned potential, and not DFT (154 atoms): 96 s on one shared H100.", "r²SCAN+rVV10 search for saddles and their ends in VASP, with the learned potential PET-MAD choosing the steps (154 atoms): 3,344 s on 32 vCPUs (Intel Xeon).", "r²SCAN+rVV10 relaxation in VASP, by BFGS steps (154 atoms): 785 s on 32 vCPUs (Intel Xeon).", "first guesses at the step's saddles with the learned potential PET-MAD and D3(BJ) (154 atoms): 535 s on 16 vCPUs (AMD EPYC).", "relaxations with a learned potential, and not DFT (151 atoms): 30 s on one shared H100.", "checks of the proposed structures with the learned potential PET-MAD and D3(BJ) (154 atoms): 41 s on 8 vCPUs (Intel Xeon).", "rev-vdW-DF2 single point of a molecule in VASP, after a rough start in RPBE, 2 runs (2 to 3 atoms): 28 to 48 s each on 8 vCPUs (AMD EPYC).", "RPBE single point of a molecule in VASP, after a rough start in RPBE, 2 runs (2 to 3 atoms): 15 to 26 s each on 8 vCPUs (AMD EPYC).", "HSE06-D3(BJ) single point of a molecule in VASP, after a rough start in RPBE, 2 runs (2 to 3 atoms): 25 to 37 s each on 8 vCPUs (AMD EPYC).", "rev-vdW-DF2 single point in VASP, after a rough start in RPBE, 5 runs (151 to 154 atoms): 225 to 1,026 s each on 16 vCPUs (AMD EPYC).", "RPBE single point in VASP, after a rough start in RPBE, 5 runs (151 to 154 atoms): 189 to 267 s each on 16 vCPUs (AMD EPYC, Intel Xeon).", "HSE06-D3(BJ) single point in VASP, after a rough start in RPBE, 5 runs (151 to 154 atoms): 514 to 665 s each on 32 vCPUs (AMD EPYC, Intel Xeon).", "r²SCAN+rVV10 force constants by finite differences in VASP, 5 runs (151 to 154 atoms): 2,770 to 4,493 s each on 32 vCPUs (AMD EPYC, Intel Xeon).", "r²SCAN+rVV10 force constants by finite differences in VASP, 2 runs (2 to 3 atoms): 298 to 359 s each on 8 vCPUs (AMD EPYC)."]}